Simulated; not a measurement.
{"formula": "Ba4GeP4", "space_group": "P-43n", "property": "orbital make-up of the electronic states", "method": {"name": "r²SCAN+rVV10, with Löwdin's projections of the states", "program": "our DFT code", "known_error": "In our tests on 61 crystals, our DFT code and VASP agreed within 0.05 eV on a centre and 1 point on a share nine times in ten, but another choice of orbitals often changes a share by 10 to 60% of itself, and typically moves a centre by 0.1 eV, or by 0.3 for an early metal's d and 0.7 for a metal's p."}, "notes": ["Our DFT code projects the states on free atoms' orbitals, made orthogonal by Löwdin's method, and our own script averages over energy, so counts and shares are approximate.", "A shell's centre is the mean energy of the middle 80% of its filled states, over all its element's atoms, and its marks are the means around their 10% and 90% points. Its count includes its share of the bonds, so a formally empty shell has one too.", "Energies are from the valence-band top, and states are counted down to −17 eV. A shell may have gaps between its marks, so its centre is a mean and needn't be a level. Weight in a distant band can pull a mark far out, and the centre too.", "The shares of the highest filled and the lowest empty state are means over any states that are degenerate with them. Those within 0.3 eV can differ, since a flatter band nearby can outweigh that state.", "The rest of the states lies in shells that aren't named, such as most elements' outer s, or in no orbital, as between the atoms. Most metals' empty p shells aren't projected on, so their neighbours' counts and shares take in part of that weight.", "The empty d shell of Ba is projected on for the shares, and not for the counts.", "The d shell of Ba is wide enough to take in part of the neighbours' states, so its weight in the filled states can be too high.", "These states are calculated without spin–orbit coupling, which would split Ba 5p.", "The remaining notes are on the crystal's structure and ground state.", "The gap in r²SCAN+rVV10 is typically 20 to 30% too narrow, by our tests."], "structure": {"cell": {"a": 13.096}, "sites": [["Ba", "8e", 0.1451, 0.1451, 0.1451], ["Ba", "24i", 0.0949, 0.3549, 0.8675], ["Ge", "2a", 0, 0, 0], ["Ge", "6c", 0.25, 0.5, 0], ["P", "8e", 0.3956, 0.3956, 0.3956], ["P", "24i", 0.1035, 0.3489, 0.6119]], "relaxed_in": "r²SCAN+rVV10", "starting_structure": "a calculated one from the Materials Project"}, "values": {"filled_shells": {"Ba 5p": {"electrons_per_atom": 6.0, "centre_eV": -12.94, "lower_mark_eV": -13.3, "upper_mark_eV": -12.2}, "Ge 4s": {"electrons_per_atom": 1.3, "centre_eV": -9.31, "lower_mark_eV": -13.0, "upper_mark_eV": -5.9}, "Ge 4p": {"electrons_per_atom": 2.6, "centre_eV": null, "lower_mark_eV": null, "upper_mark_eV": -2.6}, "P 3p": {"electrons_per_atom": 4.6, "centre_eV": -1.27, "lower_mark_eV": -3.9, "upper_mark_eV": -0.3}}, "shares_within_0.3_eV_of_the_valence_band_top_percent": {"P 3p": 83, "Ba 5d": 12, "the rest": 5}, "shares_within_0.3_eV_of_the_conduction_band_bottom_percent": {"Ba 5d": 66, "P 3p": 18, "Ge 4s": 5, "Ge 4p": 2, "the rest": 9}, "shares_of_the_highest_filled_state_percent": {"P 3p": 88, "Ba 5d": 6, "the rest": 5}, "shares_of_the_lowest_empty_state_percent": {"Ba 5d": 76, "P 3p": 16, "Ge 4s": 3, "the rest": 6}}, "ground_state": {"method": "r²SCAN+rVV10", "program": "our DFT code", "energy_above_hull_meV_per_atom": 0, "magnetic_order": "none"}, "notes_on_the_results": {"notes": ["Part of Ge 4p lies far down, among the s bands, which pull its lower mark down to −10.1 eV, and can pull its centre too, which comes out at −4.94 eV, so neither is given as a value.", "The highest energy at which Ba 5p holds most of the states is −12.65 eV, and the next band begins 1.45 eV above that."]}, "run_times": {"this_property": ["Our DFT code, r²SCAN+rVV10 single point with density of states, 2 runs (72 atoms, 3×3×3 k-mesh, 5×5×5 k-mesh for the density of states): 8.9 to 11 min each on 16 vCPUs (AMD EPYC).", "Of these, the runs added for the analysis of the shells (methods run: r²SCAN+rVV10) used 2.9 vCPU-hours.", "Of these, the runs added for the analysis of the band edges (methods run: r²SCAN+rVV10) used 2.4 vCPU-hours.", "A calculation may also rest on runs that weren't added for it."]}}